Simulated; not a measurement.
{"material": "amorphous Al₇₉Na₂₁ oxide", "family": "silicate glasses and oxynitrides", "design": {"base": "Al", "second": "Na", "second_percent": 21, "third": null, "third_percent": 0, "fourth": null, "fourth_percent": 0, "nitrogen": 0}, "nominal_atomic_percent": {"Al": 34.5, "Na": 9.17, "O": 56.33}, "method": "One cell of this glass, which learned potentials quenched from the melt and DFT then relaxed. One cell's values scatter about the glass's. Springs kept the hot anions from pairing. So fast a quench leaves more disorder than a real glass has, and the composition may really crystallise or unmix. VASP then calculated the cells in r²SCAN+rVV10 at one k-point, without spin. A cell counts as relaxed if no force is over 0.15 eV/Å. A learned potential proposes how the ions follow a strain or a field, and directions in which it slides are pinned. That can leave one cell's modulus a fifth too high. The moduli are Voigt's averages, an upper bound. Neighbours are counted within 1.32 times the cation's usual distance to its three nearest anions, and their means are over the cations. The mean bond length averages each kind of bond's median. The formation energy is from the elements' crystals and molecules, whose runs had their own cutoff and k-meshes, with no correction. The electrons' responses are plain r²SCAN's. The spectrum is of independent electrons on a finer mesh, with the empty bands raised by HSE06's shift. Tauc's line is fitted where α is 30,000 to 200,000 per cm, and no gap is given where it ends well below the cells' lowest transitions. The index is at 633 nm, from ε∞ in a finite field, with that spectrum's dispersion.", "check_against_measurements": {"summary": "Against measurements on dense films and bulk glasses of oxides and oxynitrides, this method's mean error, and its root-mean-square error in a change, were: density 1% low and 5% (45 cases); Young's modulus 18% low and 21% (29 cases); index 1% high and 3% (34 cases); dielectric constant κ 3% low and 37% (76 cases); Tauc gap 13% low and 23% (31 cases, and 1 with no value). Over amorphous materials of all sorts, they were 1% high and 2% for 50 bond lengths, and 1% high and 13% for 53 coordination numbers. No formation energy or thermal conductivity was compared.", "properties": {"density": {"bar": "met", "least_change_taken_as_resolved": "12%"}, "Young's modulus": {"bar": "missed, with an error in a change of 21% (23% among films), against a bar of 11% and 64% for predicting no change", "least_change_taken_as_resolved": "26%"}, "refractive index": {"bar": "missed, with an error in a change of 4.1% among films, against a bar of 3.5% and 19% for predicting no change", "least_change_taken_as_resolved": "7%"}, "dielectric constant κ": {"bar": "missed, with an error in a change of 37% (45% among films), against a bar of 15% and 90% for predicting no change", "least_change_taken_as_resolved": "45%"}, "Tauc gap": {"bar": "missed, with an error in a change of 23%, against a bar of 9% and 39% for predicting no change", "least_change_taken_as_resolved": "26%"}, "mean bond length": {"bar": "missed, with an error in a change of 2.7% among films, against a bar of 2% and 22% for predicting no change", "least_change_taken_as_resolved": "4%"}, "mean coordination number": {"bar": "missed, with an error in a change of 13% (15% among films), against a bar of 10% and 69% for predicting no change", "least_change_taken_as_resolved": "17%"}}}, "atoms_in_the_cell": {"Al": 35, "Na": 9, "O": 57}, "density_g_per_cm3": 2.885, "youngs_modulus_gpa": 124.45, "mean_coordination": 4.659, "mean_bond_length_angstrom": 1.963, "formation_energy_ev_per_atom": -3.066, "static_dielectric_constant": 8.001, "refractive_index": 1.616, "tauc_gap_ev": 5.31, "bulk_modulus_gpa": 87.635, "shear_modulus_gpa": 49.255, "electronic_dielectric_constant": 2.572, "hse06_gap_between_levels_at_gamma_ev": 4.962, "failures": [], "structure_from_the_learned_potential": {"cubic_cell_side_angstrom": 10.596, "positions_angstrom": {"Al": [[3.783, 7.766, 0.582], [7.796, 6.396, 7.459], [2.791, 10.271, 9.416], [0.353, 6.532, 5.308], [4.859, 4.128, 3.656], [5.792, 9.128, 9.249], [8.678, 0.06, 3.677], [2.463, 1.861, 6.528], [4.032, 10.49, 4.727], [10.012, 1.015, 6.457], [5.516, 5.901, 5.857], [5.928, 6.224, 9.35], [1.273, 9.684, 1.233], [5.478, 6.878, 2.698], [8.52, 2.23, 2.152], [0.131, 9.501, 8.764], [8.195, 7.541, 4.291], [3.372, 7.289, 4.473], [8.87, 7.45, 10.272], [2.571, 4.926, 6.984], [0.069, 6.611, 8.04], [0.45, 7.07, 2.838], [2.242, 5.003, 9.836], [6.508, 1.273, 10.286], [6.831, 8.982, 1.528], [5.161, 0.554, 7.578], [5.046, 3.793, 0.95], [3.484, 2.432, 9.37], [9.157, 10.465, 0.493], [1.153, 1.09, 3.861], [7.995, 0.518, 8.104], [10.364, 4.834, 0.979], [2.772, 5.485, 1.901], [1.903, 3.964, 4.533], [6.16, 1.19, 2.788]], "Na": [[1.283, 9.324, 5.761], [10.087, 3.432, 8.253], [7.644, 5.228, 1.726], [1.023, 2.28, 1.076], [3.593, 1.095, 1.558], [3.247, 7.961, 7.59], [5.697, 3.606, 8.233], [6.863, 2.411, 5.622], [6.481, 9.156, 5.712]], "O": [[0.718, 4.206, 10.263], [9.632, 10.292, 7.667], [3.524, 7.089, 2.487], [2.748, 6.395, 0.214], [0.972, 5.539, 2.13], [5.438, 7.933, 1.256], [10.248, 0.559, 4.72], [1.578, 7.239, 4.245], [7.746, 1.751, 3.716], [0.166, 7.588, 6.618], [5.705, 4.297, 5.16], [6.795, 9.716, 7.905], [8.315, 0.824, 9.872], [8.517, 1.773, 6.916], [7.182, 10.254, 2.625], [3.22, 4.052, 8.642], [8.356, 8.873, 0.562], [7.224, 7.417, 2.809], [5.914, 4.841, 10.34], [3.168, 4.734, 3.566], [3.524, 8.884, 5.194], [9.374, 3.615, 1.714], [1.752, 9.582, 8.205], [7.386, 6.866, 5.795], [2.479, 0.781, 5.095], [0.81, 1.878, 7.027], [9.457, 0.707, 2.03], [4.746, 0.206, 3.2], [1.629, 0.334, 2.377], [7.016, 1.982, 1.255], [6.112, 5.7, 7.616], [0.327, 8.445, 1.901], [4.829, 7.597, 9.469], [5.068, 2.726, 2.62], [4.346, 9.961, 8.623], [4.953, 2.332, 10.392], [6.084, 10.126, 0.097], [0.183, 10.204, 10.438], [3.718, 1.65, 7.759], [7.476, 7.157, 9.142], [8.492, 9.204, 4.63], [10.207, 7.858, 9.21], [1.068, 5.009, 5.722], [9.274, 5.571, 7.78], [1.105, 2.786, 3.605], [5.478, 5.138, 2.299], [2.801, 9.251, 0.336], [9.72, 6.645, 4.013], [9.275, 6.114, 0.623], [2.457, 1.252, 10.1], [5.262, 0.478, 5.861], [2.901, 3.446, 5.938], [3.677, 6.145, 6.236], [3.241, 4.073, 0.824], [1.637, 5.857, 8.272], [6.389, 1.505, 8.453], [5.145, 6.923, 4.425]]}}, "structure_relaxed_by_dft": {"cubic_cell_side_angstrom": 10.589, "positions_angstrom": {"Al": [[3.777, 7.765, 0.582], [7.79, 6.385, 7.457], [2.785, 10.27, 9.403], [0.35, 6.536, 5.307], [4.848, 4.117, 3.655], [5.775, 9.134, 9.249], [8.662, 0.057, 3.682], [2.467, 1.858, 6.523], [4.029, 10.486, 4.716], [10.006, 1.0, 6.457], [5.512, 5.903, 5.853], [5.92, 6.223, 9.35], [1.275, 9.68, 1.227], [5.475, 6.875, 2.695], [8.519, 2.232, 2.161], [0.129, 9.482, 8.758], [8.186, 7.533, 4.287], [3.372, 7.285, 4.476], [8.868, 7.445, 10.278], [2.573, 4.926, 6.977], [0.073, 6.599, 8.038], [0.446, 7.063, 2.834], [2.247, 4.999, 9.829], [6.509, 1.281, 10.283], [6.823, 8.978, 1.525], [5.168, 0.555, 7.565], [5.041, 3.782, 0.951], [3.487, 2.433, 9.362], [9.154, 10.46, 0.495], [1.149, 1.087, 3.854], [7.986, 0.522, 8.099], [10.359, 4.834, 0.979], [2.776, 5.478, 1.897], [1.889, 3.964, 4.531], [6.155, 1.189, 2.789]], "Na": [[1.293, 9.326, 5.769], [10.09, 3.424, 8.24], [7.619, 5.203, 1.698], [1.014, 2.27, 1.059], [3.587, 1.102, 1.549], [3.246, 7.958, 7.584], [5.695, 3.608, 8.241], [6.892, 2.464, 5.627], [6.45, 9.13, 5.708]], "O": [[0.718, 4.212, 10.251], [9.62, 10.276, 7.67], [3.524, 7.085, 2.487], [2.759, 6.387, 0.212], [0.977, 5.537, 2.125], [5.435, 7.924, 1.247], [10.246, 0.543, 4.719], [1.579, 7.231, 4.24], [7.741, 1.745, 3.721], [0.184, 7.589, 6.625], [5.698, 4.301, 5.151], [6.777, 9.713, 7.9], [8.31, 0.822, 9.868], [8.519, 1.77, 6.914], [7.175, 10.247, 2.625], [3.228, 4.053, 8.633], [8.348, 8.872, 0.56], [7.218, 7.413, 2.802], [5.913, 4.832, 10.338], [3.159, 4.724, 3.56], [3.523, 8.882, 5.197], [9.37, 3.615, 1.713], [1.748, 9.571, 8.198], [7.385, 6.848, 5.792], [2.482, 0.787, 5.083], [0.815, 1.86, 7.025], [9.451, 0.704, 2.034], [4.739, 0.199, 3.184], [1.638, 0.332, 2.374], [7.015, 1.993, 1.257], [6.099, 5.704, 7.613], [0.332, 8.439, 1.895], [4.822, 7.6, 9.46], [5.063, 2.717, 2.618], [4.338, 9.966, 8.616], [4.953, 2.33, 10.384], [6.073, 10.131, 0.104], [0.185, 10.194, 10.429], [3.724, 1.653, 7.751], [7.48, 7.138, 9.147], [8.468, 9.198, 4.638], [10.203, 7.842, 9.212], [1.067, 5.015, 5.721], [9.273, 5.559, 7.772], [1.089, 2.783, 3.608], [5.46, 5.132, 2.295], [2.797, 9.248, 0.328], [9.714, 6.648, 4.014], [9.268, 6.117, 0.648], [2.456, 1.256, 10.092], [5.261, 0.483, 5.846], [2.891, 3.446, 5.933], [3.672, 6.148, 6.223], [3.237, 4.063, 0.819], [1.647, 5.857, 8.269], [6.388, 1.508, 8.45], [5.148, 6.931, 4.424]]}}, "run_times": ["melt and quench on the learned potential PET-MAD-S 1.6 (with VASP's single points, to correct its pressure), 6 runs (100 to 101 atoms): 4,866 to 6,395 s each on 4 vCPUs (AMD EPYC, Intel Xeon).", "r²SCAN+rVV10 relaxation in VASP, 6 runs (100 to 101 atoms): 320 to 614 s each on 16 vCPUs (AMD EPYC, Intel Xeon).", "r²SCAN response to a field in VASP, 4 runs (100 to 101 atoms): 1,049 to 1,581 s each on 16 vCPUs (AMD EPYC).", "r²SCAN+rVV10 force constants in VASP, 4 runs (100 to 101 atoms): 866 to 1,132 s each on 16 vCPUs (AMD EPYC).", "r²SCAN+rVV10 elastic constants in VASP, 6 runs (100 to 101 atoms): 1,191 to 2,320 s each on 16 vCPUs (AMD EPYC, Intel Xeon).", "HSE06 levels in VASP, 4 runs (100 to 101 atoms): 139 to 165 s each on 16 vCPUs (AMD EPYC).", "r²SCAN optical spectrum in VASP, 4 runs (100 to 101 atoms): 482 to 588 s each on 16 vCPUs (AMD EPYC)."]}